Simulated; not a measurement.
{"formula": "AgPdTe", "space_group": "P4/nmm", "property": "relaxed structure and formation energy", "method": {"name": "r²SCAN", "program": "dft", "known_error": "On compounds other than oxides and halides in our tests, it missed measured formation enthalpies by 0.06 eV per atom and volumes by 1.6% on average. Its competing phases and elements may have used any of our builds. Put on one zero, their energies agreed within 0.13 meV per atom in nine of ten, but about one magnetic run in fifty ended in another state."}, "notes": ["A learned potential took the relaxation's first steps, and DFT finished it. No distortion of lower symmetry was looked for, except any that an order of spins or orbitals brings, so the crystal may be unstable against one.", "The values with spin–orbit coupling rest on a further run, with no atom moved. All the others leave it out.", "The hull is built from a list of measured and predicted phases of these elements, in the same method. Most of those were relaxed by a learned potential and then loosely by DFT, which in a few left the potential's cell as it was.", "In our tests the cohesive energies of 22 transition metals missed by 0.4 eV per atom on average, and a compound carries its elements' errors in proportion.", "The states at the Fermi level are averaged over about 0.1 eV.", "The formation energy is relative to fcc Ag, fcc Pd (ferromagnetic in r²SCAN, unlike the real metal; the moments lower that metal by about 10 meV per Pd atom) and trigonal Te.", "Our list of phases has no other structure of this formula, so none was compared."], "values": {"formation_energy_eV_per_atom": -0.193, "energy_above_hull_meV_per_atom": 62, "cohesive_energy_eV_per_atom": 3.27, "band_gap_eV": 0.0, "states_at_fermi_level_per_eV_per_atom": 0.46, "unenhanced_sommerfeld_coefficient_mJ_per_K2_per_mol_of_atoms": 1.09, "density_g_per_cm3": 9.17, "volume_Å3_per_atom": 20.64, "magnetic_order": "none", "formation_energy_with_spin_orbit_eV_per_atom": -0.184, "band_gap_with_spin_orbit_eV": 0.0, "states_at_fermi_level_with_spin_orbit_per_eV_per_atom": 0.48, "dimensions_of_bonding": 3, "is_polar": false, "nearest_neighbours_Å": {"Pd–Te": 2.78, "Ag–Te": 2.84}, "neighbours": {"Ag": "5 Te (1 at 2.84 and 4 at 3.12 Å) and 4 Pd at 2.87 Å [1 more Te at 3.53 Å]", "Pd": "4 Te at 2.78 Å, 4 Ag at 2.87 Å and 4 Pd at 3.12 Å [PdTe₄ tetrahedron, angles 105 to 112°]", "Te": "4 Pd at 2.78 Å and 5 Ag (1 at 2.84 and 4 at 3.12 Å)"}, "lowest_mixture_of_other_formulas": [{"formula": "Pd3Te2", "space_group": "R32", "share_of_atoms": 0.556, "formation_energy_eV_per_atom": -0.398, "structure_is_from": "OQMD"}, {"formula": "Ag2Te", "space_group": "P2_1/c", "share_of_atoms": 0.333, "formation_energy_eV_per_atom": -0.103, "structure_is_from": "our own calculations"}, {"formula": "Ag", "share_of_atoms": 0.111}], "energy_above_that_mixture_meV_per_atom": 62}, "structure": {"origin_choice": 2, "cell": {"a": 4.409, "c": 6.372}, "sites": [["Ag", "2c", 0.25, 0.25, 0.289], ["Pd", "2a", 0.75, 0.25, 0], ["Te", "2c", 0.25, 0.25, 0.7345]], "relaxed_in": "r²SCAN", "before_relaxation": {"source": "a calculated one from the Alexandria database", "space_group": "P4/nmm", "origin_choice": 2, "cell": {"a": 4.422, "c": 6.444}, "sites": [["Ag", "2c", 0.25, 0.25, 0.294], ["Pd", "2a", 0.75, 0.25, 0], ["Te", "2c", 0.25, 0.25, 0.7351]]}}, "notes_on_the_results": {"notes": ["Through its 5 Te, Ag shares edges with 8 Ag and 4 Pd, and corners with 4 Ag (Ag–Te–Ag 174°) and 12 Pd. Through its 4 Te, Pd shares edges with 4 Ag and 4 Pd, and corners with 12 Ag and 4 Pd (Pd–Te–Pd 105°).", "No lower state came from starting with parallel or opposed spins."]}, "run_times": {"relaxation_and_ground_state": ["The learned potential PET-MAD, first guess at the structure, which DFT may not use (6 atoms): 13 s on 4 vCPUs (AMD EPYC).", "r²SCAN single point, 10 runs: from 6 s (6 atoms, 256 k-points, light settings) to 22 s (12 atoms, 128 k-points, spin-polarised, light settings) on 4 vCPUs (AMD EPYC), summing to 2.2 min.", "r²SCAN single point (12 atoms, 128 k-points, spin-polarised, light settings): 13 s on 16 vCPUs (AMD EPYC).", "r²SCAN relaxation (6 atoms, 294 k-points, 5 steps): 14 s on 4 vCPUs (AMD EPYC).", "r²SCAN relaxation (6 atoms, 720 k-points, 5 steps): 9 s on 16 vCPUs (AMD EPYC).", "r²SCAN single point with band energies (6 atoms, 384 k-points, bands at 186 k-points): 13 s on 4 vCPUs (AMD EPYC).", "r²SCAN single point with density of states (6 atoms, 245 k-points, 1,960-point k-mesh for the density of states): 14 s on 4 vCPUs (AMD EPYC).", "r²SCAN+SOC single point with density of states (6 atoms, 245 k-points, 1,960-point k-mesh for the density of states): 17 s on 16 vCPUs (AMD EPYC).", "Together these used 23 vCPU-minutes."]}}